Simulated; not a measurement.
{"formula": "CdCN2", "space_group": "R-3m", "property": "point defect", "of": {"defect": "In on Cd's site"}, "method": {"name": "r²SCAN supercell at one k-point, searched from several starting structures in PBEsol, corrected for its size, and set against HSE06's band edges", "program": "VASP 6.6.1, with our DFT code for the band edges and the permittivity, and pydefect 0.10.1 for the correction", "known_error": "Twenty donors' levels were 0.15 eV from measured ones on average, but the seven deeper than 0.1 eV were 0.4 off and the worst 1.4; formation energies were 0.5 eV off for Schottky and Frenkel pairs, nearly all in halides, and a like calculation of neutral oxygen vacancies was 0.8 eV off."}, "notes": ["Charges from +1 to −1 were calculated, in a supercell of 64 atoms whose images lie 9.5 Å apart. There, at one mean-value k-point, away from Γ, VASP relaxed eight defect structures with PBEsol, and then, with r²SCAN, the best at each charge that the defect held. A relaxation stops, often at its first step in the second functional, once it is predicted to gain under 4 meV more in the first or 8 meV in the second, and that gain is counted. One that runs out of steps may have up to 50 meV left. The size correction (after Kumagai and Oba) uses a static permittivity of 8.1 to 16.9 by axis.", "The remaining notes are on the crystal's structure and ground state.", "The gap in r²SCAN is typically 20 to 30% too narrow, by our tests."], "caution": "Some of these results are doubtful; see the notes after them.", "values": {"host_band_gap_eV": 3.63, "stable_charges": [1, -1], "transition_levels": [{"charges": "+1/-1", "above_valence_band_eV": 2.64, "below_conduction_band_eV": 0.99}], "formation_energy_with_fermi_level_at_valence_band_top_eV": {"+1": -1.74, "-1": 3.54}, "formation_energy_with_fermi_level_in_mid_gap_eV": 0.07, "growth_for_these_energies": {"chemical_potentials_from_elements_at_0_K_eV": {"In": -0.16, "Cd": 0.0}, "in_equilibrium_with": ["elemental C", "elemental Cd", "solid InN from the Materials Project"]}}, "structure": {"cell": {"a": 3.547, "c": 14.549}, "sites": [["Cd", "3a", 0, 0, 0], ["C", "3b", 0, 0, 0.5], ["N", "6c", 0, 0, 0.4156]], "relaxed_in": "r²SCAN", "starting_structure": "a measured one from the Crystallography Open Database"}, "ground_state": {"method": "r²SCAN", "program": "our DFT code", "energy_above_hull_meV_per_atom": 0, "magnetic_order": "none"}, "notes_on_the_results": {"notes": ["Aligned by the mean electrostatic potential, HSE06's valence-band top lies 0.48 eV below r²SCAN's, and its conduction-band bottom 0.36 eV above r²SCAN's, whose gap is 2.79 eV with the supercell's settings. Unless it is said below, a deep level stays put while those edges move, so its depth changes by that edge's shift.", "The level (+1/−1) takes more than one electron at once (negative U), and there the charge 0 lies 0.12 eV higher with its electron self-trapped (and its self-interaction taken out).", "At a charge of +1, it has 6 N at 2.26 Å, where Cd had 6 N at 2.37 Å. At a charge of −1, it has 6 N at 2.65 to 2.68 Å, where Cd had 6 N at 2.37 Å.", "By these energies the crystal can't form from N₂ at 1000 K and 1 bar (−1.03 eV for N), so the growth that needs the least of that gas is taken, whether or not it is the best.", "The following capture's numbers are only for information, and aren't settled, since one of its two states is never stable. At a charge of 0 the defect can capture a hole from the valence-band top, which frees 2.76 eV. The atoms then move, by 1.9 amu^½ Å in mass-weighted distance, and give 1.06 eV to phonons, so the emission peaks at 1.69 eV. Of that relaxation, 0.31 eV is the correction for the cell's size, mostly for the ions' polarisation beyond it. The motion and its forces are only those within the cell. By the forces that set off that motion, the phonons' mean energy is 69 meV, and so the Huang–Rhys factor is 15. That makes the band 0.64 eV wide at half its height in the cold, and 0.68 eV at 300 K. The two states' parabolas cross 0.67 eV up, which is the classical barrier to capture without light. Any error in HSE06's gap passes into these energies. This capture is at the level (+1/0), 2.76 eV above the valence-band top and 0.87 eV below the conduction-band bottom. That isn't among the levels above, since the state at a charge of 0 misses being stable by 0.12 eV where it comes nearest. In that state the electron traps itself. 43% of its orbital is on one In. The In's 6 bonds to N, of 2.26 Å, lengthen by 0.16 Å.", "With the Fermi level at the valence-band top, the formation energy is 1.01 eV at a charge of 0. By these runs that charge is never stable.", "With the Fermi level less than 1.74 eV above the valence-band top, or less than 0.09 eV below the conduction-band bottom, its energy is below zero, so it would form until it had pushed the Fermi level back.", "Only the nearest neighbours are listed, so longer bonds may be left out. HSE06 often makes so wide a gap too narrow, by a few tenths of an eV or, in the widest, by over 2 eV, so levels may lie further from one edge or both than is given, and one just inside the true gap may be missed. The edges' error also passes into the formation energies of charged states, and of those with a shallow or localised carrier."]}, "run_times": {"this_property": ["Our DFT code, r²SCAN single point (4 atoms, 196 k-points): 4 s on 4 vCPUs (AMD EPYC).", "Our DFT code, HSE06 single point with band energies (4 atoms, 196 k-points, bands at 2 k-points): 13 s on 16 vCPUs (AMD EPYC).", "Our DFT code, r²SCAN single point with band energies (4 atoms, 320 k-points, bands at 4 k-points): 4 s on 4 vCPUs (AMD EPYC).", "Our DFT code, r²SCAN DFPT Γ-point phonons, permittivity and Born charges with their ground state (4 atoms, 320 k-points, further k-points of its own for the field's response): 14 s on 4 vCPUs (AMD EPYC).", "pydefect, finite-size charge corrections, 12 runs: 2 to 4 s each on 4 vCPUs, summing to 34 s.", "Its runs, timed or not, include those on the perfect crystal, and any on an element, but not those behind its hull of competing phases."]}}